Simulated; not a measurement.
{"formula": "InAl3N4", "space_group": "Cm", "property": "point defect", "of": {"defect": "Si on Al's site", "site": ["Al", "2a", 0.4968, 0, 0.5036]}, "method": {"name": "DD-RSH-CAM supercell at one k-point, with the atoms held where r²SCAN left them after a search in PBEsol, and corrected for its size", "program": "VASP 6.6.1, with our DFT code for the band gap and the permittivities, and pydefect 0.10.1 for the correction", "known_error": "Seventeen donors' levels were 0.19 eV from measured ones on average, but the six deeper than 0.1 eV were 0.4 off and the worst 1.7."}, "notes": ["A DX centre isn't ruled out, since the search has missed that deep state of charge −1 in other such donors. Only the nearest neighbours are listed, so longer bonds may be left out.", "A shallow level's depth isn't the hybrid's own, since the model takes its mass and permittivity from the study in r²SCAN.", "The remaining notes are on the crystal's structure and ground state.", "The gap in r²SCAN is typically 20 to 30% too narrow, by our tests."], "caution": "Some of these results are doubtful; see the notes after them.", "structure": {"cell": {"a": 11.774, "b": 3.202, "c": 5.575, "beta": 117.84}, "sites": [["In", "2a", 0, 0, 0], ["Al", "2a", 0.2443, 0, 0.5813], ["Al", "2a", 0.4968, 0, 0.5036], ["Al", "2a", 0.7546, 0, 0.0932], ["N", "2a", 0.2037, 0, 0.2049], ["N", "2a", 0.4232, 0, 0.734], ["N", "2a", 0.6861, 0, 0.6944], ["N", "2a", 0.9375, 0, 0.2983]], "relaxed_in": "r²SCAN", "starting_structure": "an ordered model of a disordered alloy, made by putting other elements into a structure from the Materials Project or the Crystallography Open Database and relaxing it with the learned potential PET-OMat"}, "values": {"host_band_gap_eV": 4.09, "stable_charges": [1, 0], "transition_levels": [{"charges": "+1/0", "above_valence_band_eV": 4.05, "below_conduction_band_eV": 0.04, "kind": "shallow donor"}]}, "ground_state": {"method": "r²SCAN", "program": "our DFT code", "energy_above_hull_meV_per_atom": 85, "magnetic_order": "none"}, "repeats": [{"of": "the study of a defect in DD-RSH-CAM", "report": ["Our DFT code repeated one DD-RSH-CAM run for each charge that counts, on the structure that was picked from VASP's runs, with its own PAW files. Counting from the valence-band top, it has (+1/0) shallow, about 0.043 eV from the conduction-band bottom by a hydrogen-like model (shallow, about 0.043 eV from the conduction-band bottom by a hydrogen-like model). VASP's values are in brackets. Any hydrogen-like estimate comes from our DFT code's own mass. The gap, the step from the supercell's k-point to the true valence-band top and the permittivity weren't repeated. Our DFT code's orbitals weren't examined, so VASP's runs decide which states count. A shallow level is a hydrogen-like estimate, and the search for a deeper state wasn't repeated.", "VASP finds no acceptor level, and the states that our DFT code repeated give none.", "The repeat doesn't remove any doubt that the notes give."], "run_times": {"this_calculation": ["Our DFT code, DD-RSH-CAM single point, 2 runs (72 atoms, 1 k-point): 71 s (charged cell) and 98 s on 16 vCPUs (AMD EPYC).", "pydefect, finite-size charge corrections: 2 s on 4 vCPUs (Intel Xeon).", "Our DFT code, r²SCAN single point with band energies (8 atoms, 225 k-points, bands at 26 k-points): 8 s on 4 vCPUs (AMD EPYC).", "Together these used 46 vCPU-minutes."]}}], "notes_on_the_results": {"notes": ["Charges from +1 to −1 were calculated, in a supercell of 72 atoms whose images lie 9.6 Å apart. There, at one mean-value k-point, away from Γ, VASP relaxed ten defect structures with PBEsol, and then, with r²SCAN, the best at each charge that the defect held. A relaxation stops, often at its first step in the second functional, once it is predicted to gain under 4 meV more in the first or 8 meV in the second, and that gain is counted. One that runs out of steps may have up to 50 meV left. The size correction (after Kumagai and Oba) uses a static permittivity of 8.7 to 9.7 by axis. Of three sites it is on the one that is lowest at a charge of +1, by 0.23 and 0.31 eV in PBEsol. Its other charges were started only there, and on another site its levels may differ.", "VASP then ran DD-RSH-CAM on two of the defect's structures and on the perfect cell, with the atoms held. Those are the states that were stable in r²SCAN or might become so, and the hybrid hasn't tested any other charge. The valence-band top is the perfect cell's highest level, moved by r²SCAN's step from its k-point to the true top, and the gap of 4.1 eV is DD-RSH-CAM's by our DFT code. DD-RSH-CAM's share of exact exchange falls from 100% at short range to 21% at long range, which is the inverse of the crystal's electronic permittivity, and is half way between at 0.3 Å.", "As the Fermi level rises through the gap, the defect's charge goes from +1 to 0. (+1/0) is shallow: no deeper state of its electron was found, and a hydrogen-like model with a calculated band mass of 0.26 free-electron masses binds it by roughly 0.043 eV. No negative state was found to be stable in the gap.", "Counting from the valence-band top, the study from r²SCAN's energies, in HSE06's gap of 3.5 eV, has (+1/0) shallow, about 0.043 eV from the conduction-band bottom by a hydrogen-like model.", "At a charge of +1, it has 4 N at 1.75 to 1.84 Å, where Al had 4 N at 1.85 to 1.97 Å.", "In DD-RSH-CAM some of the charge is in a band at a charge of 0, so that state is left out.", "These further numbers aren't settled. A state at a charge of 0 isn't counted, since some of the charge is in a band. If it is counted, then by DD-RSH-CAM's own states, at +1 and 0, (+1/0) lies 0.28 eV inside the conduction band. The energy of so spread an electron depends on the cell. At its one k-point, the perfect crystal's lowest empty level lies 0.95 eV above the conduction-band bottom, and the electron gains up to 0.40 eV by exchange with itself."]}, "run_times": {"this_property": ["Our DFT code, r²SCAN DFPT permittivity and Born charges with their ground state (8 atoms, 160 k-points, further k-points of its own for the field's response): 10 s on 16 vCPUs (AMD EPYC).", "Our DFT code, RPA@r²SCAN dielectric matrix at one q-point with its ground state (8 atoms, 6 k-points, 834 empty bands, 150 eV screening cutoff): 14 s on 4 vCPUs (AMD EPYC).", "Our DFT code, DD-RSH-CAM single point (8 atoms, 108 k-points): 23 s on 16 vCPUs (AMD EPYC).", "Our DFT code, DD-RSH-CAM's screened stand-in single point with band energies (8 atoms, 108 k-points, bands at 1 k-point): 37 s on 16 vCPUs (AMD EPYC).", "Our DFT code, r²SCAN single point (8 atoms, 96 k-points): 5 s on 4 vCPUs (AMD EPYC).", "Our DFT code, HSE06 single point with band energies (8 atoms, 108 k-points, bands at 1 k-point): 18 s on 16 vCPUs (AMD EPYC).", "Our DFT code, r²SCAN single point with band energies (8 atoms, 225 k-points, bands at 4 k-points): 6 s on 4 vCPUs (AMD EPYC).", "Our DFT code, r²SCAN DFPT Γ-point phonons, permittivity and Born charges with their ground state (8 atoms, 160 k-points, further k-points of its own for the field's response): 17 s on 16 vCPUs (AMD EPYC).", "pydefect, finite-size charge corrections, 10 runs: 2 s each on 4 vCPUs (Intel Xeon), summing to 20 s.", "Its runs, timed or not, include those on the perfect crystal, and the semilocal search for the defect's structures."]}}